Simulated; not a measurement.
{"formula": "BaSeF6", "space_group": "R-3m", "property": "dielectric response", "method": {"name": "r²SCAN perturbation theory, at 0 K", "program": "dft", "known_error": "In our tests against measurements, in r²SCAN, electronic permittivities of main-group and closed-shell compounds were typically 4% too high (65 crystals)."}, "notes": ["The indices and the reflectance, at normal incidence, hold well below the gap and above the vibrations, and the polarisability is by Clausius and Mossotti's relation. A single permittivity is a mean over directions, and the single index and the reflectance follow from the mean electronic permittivity. The principal indices are listed lowest first, and the birefringence is their spread.", "Tensors have x along a and y in the plane of a and b, and a Born tensor is that of the atom at its site's listed position, with a row for each direction of the field.", "The listed frequencies are harmonic, at Γ and transverse, with each degenerate set given once, and a negative one is imaginary. Stability away from Γ wasn't calculated.", "The remaining notes are on the crystal's structure and ground state.", "The gap of a halide in r²SCAN is typically 25 to 35% too narrow, by our tests."], "caution": "Some of these results are doubtful; see the notes after them.", "structure": {"cell": {"a": 5.311, "c": 15.208}, "sites": [["Ba", "3a", 0, 0, 0], ["Se", "3b", 0, 0, 0.5], ["F", "18h", 0.1667, 0.8333, 0.4225]], "relaxed_in": "r²SCAN", "starting_structure": "a calculated one from the Alexandria database"}, "values": {"static_permittivity": null, "electronic_permittivity": 2.59, "ionic_permittivity": null, "refractive_index": 1.61, "principal_refractive_indices": [1.603, 1.603, 1.62], "birefringence": 0.017, "reflectance_below_the_gap": 0.054, "electronic_polarisability_Å3_per_formula_unit": 10.2, "static_permittivity_tensor": null, "electronic_permittivity_tensor": [[2.57, 0, 0], [0, 2.57, 0], [0, 0, 2.62]], "born_charges_e": [{"site": "Ba", "mean": 2.7, "tensor": [[2.74, 0, 0], [0, 2.74, 0], [0, 0, 2.64]]}, {"site": "Se", "mean": 4.52, "tensor": [[4.27, 0, 0], [0, 4.27, 0], [0, 0, 5.02]]}, {"site": "F", "mean": -1.2, "tensor": [[-1.38, 0.37, 0.92], [0.37, -0.95, -0.53], [0.7, -0.41, -1.28]]}], "infrared_active_frequencies_cm-1": [-159, 46, 46, 205, 258, 372, 406], "permittivity_that_each_adds": null, "other_optical_frequencies_cm-1": [-116, 62, 64, 239, 269, 419, 566], "highest_polar_longitudinal_frequency_cm-1": 561}, "ground_state": {"method": "r²SCAN", "program": "dft", "energy_above_hull_meV_per_atom": 139, "magnetic_order": "none"}, "notes_on_the_results": {"notes": ["The static permittivity is too unsure to count as a result. A vibration at Γ is imaginary, at 159i cm⁻¹, so in r²SCAN the crystal would distort, unless zero-point motion or heat holds it. The ions' response holds only at a minimum. Moving the atoms along the vibration at 159i cm⁻¹ would lower the space group to Cm or C2, or further, depending on how its components are combined. From the electrons and the real vibrations alone, the static permittivity would be 26.9 in the plane of a and b and 41.3 along c, with a mean of 31.7. That leaves out a polar vibration that came out imaginary or at zero, so a real crystal's value may be far higher for a field along that vibration's dipole.", "The lowest optical vibration's kinetic energy is 98% F, and the highest one's 100% F.", "The structure's symmetry forbids piezoelectricity.", "The remaining notes are on the crystal's structure and ground state.", "Another structure of this formula, one from Alexandria in space group R-3m too but with its atoms arranged differently, lies 95 meV per atom below the crystal."]}, "run_times": {"this_property": ["r²SCAN DFPT Γ-point phonons, permittivity and Born charges with their ground state (8 atoms, 108 k-points, further k-points of its own for the field's response): 11 s on 16 vCPUs (Intel Xeon)."]}}